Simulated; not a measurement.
{"formula": "Nb2PdSi2", "space_group": "C2/m", "property": "electric field gradients and quadrupole couplings", "method": {"name": "r²SCAN", "program": "our DFT code", "known_error": "In our tests on 74 crystals, 83 quadrupole couplings of various elements lay typically 10% from the measured ones, and within 25% four times in five, though small ones can be far off."}, "notes": ["The gradients are for atoms at rest. Vzz is the tensor's principal value of largest size. A coupling is the size of eQVzz/h, for the isotope's tabulated quadrupole moment Q (Stone, IAEA, INDC(NDS)-0833, 2021). A site's number counts its element's sites in the structure's order.", "The gradient at Pd is what is left of large parts that cancel. In our repeats of gradients over 0.3 × 10²¹ V/m² that passed our other checks, our DFT code's and VASP's sizes differed by over a quarter at 3 of 36 sites of Pd and 12 of 55 of Pt."], "caution": "Some of these results are doubtful; see the notes after them.", "structure": {"cell": {"a": 10.244, "b": 3.702, "c": 9.344, "beta": 119.84}, "sites": [["Nb", "4i", 0.0311, 0, 0.1872], ["Nb", "4i", 0.1985, 0, 0.6012], ["Pd", "4i", 0.2934, 0, 0.1451], ["Si", "4i", 0.3692, 0, 0.938], ["Si", "4i", 0.469, 0, 0.608]], "relaxed_in": "r²SCAN", "starting_structure": "a calculated one from the Open Quantum Materials Database"}, "values": {"sites": {"Nb1": {"Vzz_1e21_V_per_m2": -1.95, "asymmetry": 0.47, "Vzz_axis": "at 48° to its shortest bond (to Si)", "isotope": "93Nb", "quadrupole_coupling_size_MHz": 15.1, "highest_NQR_line_MHz": 2.47}, "Nb2": {"Vzz_1e21_V_per_m2": 5.61, "asymmetry": 0.8, "Vzz_axis": "at 86° to its shortest bond (to Si)", "isotope": "93Nb", "quadrupole_coupling_size_MHz": 43.4, "highest_NQR_line_MHz": 6.85}, "Pd": {"Vzz_1e21_V_per_m2": 3.65, "asymmetry": 0.89, "isotope": "105Pd", "quadrupole_coupling_size_MHz": 58.3, "highest_NQR_line_MHz": 15.7}, "Si1": {"Vzz_1e21_V_per_m2": 1.86, "asymmetry": 0.5}, "Si2": {"Vzz_1e21_V_per_m2": 2.3, "asymmetry": 0.34}}}, "ground_state": {"method": "r²SCAN", "program": "our DFT code", "energy_above_hull_meV_per_atom": 38, "magnetic_order": "none"}, "notes_on_the_results": {"notes": ["By Löwdin's projections, Nb1's d orbitals hold 4.43 electrons, and dxy + dx²−y² − (dxz + dyz)/2 − dz² is −0.08, with z along the axis of Vzz; Nb2's d orbitals hold 4.37 electrons, and dxy + dx²−y² − (dxz + dyz)/2 − dz² is +0.17, with z along the axis of Vzz. These counts move charge from anions to cations, so they compare only between sites with like neighbours, and to about 0.03 electron. A positive imbalance makes Vzz more positive, but uneven p orbitals, which aren't counted, often outweigh it.", "At Pd, Si1 and Si2, a coarser mesh of k-points may change the gradient by up to a quarter, or by 0.04 × 10²¹ V/m² where it is small.", "Where the asymmetry is near 1, Vzz's sign and axis say little."]}, "run_times": {"this_property": ["Our DFT code, r²SCAN single point with electric field gradients, 2 runs (10 atoms): 18 s (1,280 k-points) and 26 s (2,688 k-points) on 16 vCPUs (AMD EPYC).", "Our DFT code, r²SCAN single point (10 atoms, 675 k-points): 13 s on 16 vCPUs (AMD EPYC).", "Together these used 15 vCPU-minutes."]}}